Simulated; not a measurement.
{"formula": "Sc5Ru4Ga", "space_group": "P4/mmm", "property": "Bader charges", "method": {"name": "r²SCAN, with Bader's analysis of the density", "program": "our DFT code", "known_error": "In our tests on over 100 crystals, our DFT code's and VASP's mean charges of an element differed by 0.01 e in the median, and by about 0.3 e at most, in perchlorates, where our DFT code's match a calculation with all the electrons."}, "notes": ["Sites are numbered by element in the order of the structure's list, and are given only where an element's atoms differ by 0.05 e or more.", "A Bader charge is not an oxidation state: in a salt it's usually smaller, and in an alloy it also counts how the atoms share the space.", "Our own script averages the atoms' charges, and gives any maximum of the density on a bond between two like atoms of a non-metal or metalloid to those atoms.", "Electrons between the atoms, as in an electride, count as an atom's unless the density has a maximum there."], "values": {"mean_charges_e": {"Sc": 1.48, "Ru": -1.57, "Ga": -1.11}, "charges_of_unlike_sites_e": {"Ru1": -1.53, "Ru2": -1.61}, "mean_basin_volumes_Å3": {"Sc": 10.3, "Ru": 23.2, "Ga": 23.4}}, "structure": {"cell": {"a": 3.23, "c": 16.091}, "sites": [["Sc", "1a", 0, 0, 0], ["Sc", "2g", 0, 0, 0.1955], ["Sc", "2g", 0, 0, 0.3884], ["Ru", "2h", 0.5, 0.5, 0.0998], ["Ru", "2h", 0.5, 0.5, 0.299], ["Ga", "1d", 0.5, 0.5, 0.5]], "relaxed_in": "r²SCAN", "starting_structure": "a calculated one from the Alexandria database"}, "ground_state": {"method": "r²SCAN", "program": "our DFT code", "energy_above_hull_meV_per_atom": 18, "magnetic_order": "none"}, "run_times": {"this_property": ["Our DFT code, r²SCAN single point with Bader charges (10 atoms, 512 k-points): 19 s on 4 vCPUs (AMD EPYC)."]}}